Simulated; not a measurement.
{"formula": "SrAu2Sn2", "space_group": "P4/nmm", "property": "vacancy", "of": {"defect": "Au vacancy", "site": ["Au", "2a", 0.75, 0.25, 0], "charge": 0}, "method": {"name": "r²SCAN supercell, relaxed in a fixed cell", "program": "dft", "known_error": "In 25 pure metals the vacancy's energy was 0.3 eV from the measured one on average and up to 1.1 eV off; no alloy or metallic compound was checked, and of magnetic compounds only two oxides, whose O vacancies were 0.3 and 0.9 eV too high."}, "notes": ["It is in a supercell of 50 atoms that repeats every 10.6 Å.", "Its cell was run without spin, so no moment was looked for.", "In the compound the chemical potential of Au is at most its element's, and wherever it is lower, the vacancy costs less by as much.", "An element's sites are numbered in the order in which the structure lists them.", "The values leave out spin–orbit coupling."], "structure": {"origin_choice": 2, "cell": {"a": 4.723, "c": 11.295}, "sites": [["Sr", "2c", 0.25, 0.25, 0.2379], ["Au", "2a", 0.75, 0.25, 0], ["Au", "2c", 0.25, 0.25, 0.6355], ["Sn", "2b", 0.75, 0.25, 0.5], ["Sn", "2c", 0.25, 0.25, 0.8729]], "relaxed_in": "r²SCAN", "starting_structure": "a calculated one from the Materials Project"}, "values": {"formation_energy_with_its_atom_put_in_its_element_eV": 0.82, "the_same_with_no_atom_moved_eV": 0.96, "element_as": "fcc Au (space group Fm-3m)", "change_of_net_moment_muB": null}, "ground_state": {"method": "r²SCAN", "program": "dft", "energy_above_hull_meV_per_atom": 0, "magnetic_order": "none"}, "notes_on_the_results": {"notes": ["Of the sites that DFT relaxed, the cheapest is Au1.", "Relaxing moves the nearest atoms: 4 Sn by 0.03 Å inwards on average.", "A learned potential (PET-OMat) gave DFT its first guesses, and found no other low minimum by pushing the atoms around this vacancy. Also relaxed: Au2, 0.26 eV higher (its largest move is Sn's 0.62 Å). That comparison is only on the relaxation's coarser k-points."]}, "run_times": {"this_property": ["The learned potential PET-OMat, relaxations of a supercell with a vacancy (49 atoms, 2 defect positions): 58 s on 16 vCPUs (AMD EPYC).", "r²SCAN relaxation in a fixed cell, 4 runs (18 k-points): from 82 s (50 atoms, 5 steps) to 2.2 min (49 atoms, 7 steps) on 16 vCPUs (AMD EPYC), summing to 6.8 min.", "r²SCAN single point, 5 runs: from 44 s (49 atoms, 18 k-points) to 4.6 min (50 atoms, 120 k-points) on 16 vCPUs (AMD EPYC), summing to 11 min.", "r²SCAN single point (10 atoms, 90 k-points): 22 s on 4 vCPUs (AMD EPYC).", "Together these used 5.1 vCPU-hours.", "Its runs, timed or not, include those on the perfect crystal, but not any shared ones behind its element's energy."]}}